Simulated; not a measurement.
{"formula": "KCoAu3(CN)6", "space_group": "P312", "property": "relaxed structure and formation energy", "method": {"name": "r²SCAN", "program": "dft", "known_error": "On compounds other than oxides and halides in our tests, it missed measured formation enthalpies by 0.06 eV per atom and volumes by 1.6% on average. Its competing phases and elements may have used any of our builds. Put on one zero, their energies agreed within 0.13 meV per atom in nine of ten, but about one magnetic run in fifty ended in another state."}, "notes": ["The values with spin–orbit coupling rest on a further run, with no atom moved and the spins started along c. All the others leave it out.", "The hull is built from a list of measured and predicted phases of these elements, in the same method. Most of those were relaxed by a learned potential and then loosely by DFT, which in a few left the potential's cell as it was.", "In our tests the cohesive energies of 22 transition metals missed by 0.4 eV per atom on average, and a compound carries its elements' errors in proportion.", "Our list of phases has no other structure of this formula, so none was compared.", "r²SCAN can choose the wrong magnetic order, or give one to a crystal that really has none.", "r²SCAN puts the magnetic metals Cr, Fe and Co too low in energy beside many of their compounds, so this crystal's energy above the hull may be too high."], "caution": "Some of these results are doubtful; see the notes after them.", "structure": {"cell": {"a": 6.822, "c": 7.734}, "sites": [["K", "1a", 0, 0, 0], ["Co", "1c", "1/3", "2/3", 0], ["Au", "3k", 0.8288, 0.1712, 0.5], ["C", "6l", 0.3401, 0.0128, 0.7147], ["N", "6l", 0.0855, 0.4203, 0.8388]], "relaxed_in": "r²SCAN", "before_relaxation": {"source": "a measured one from the Crystallography Open Database", "space_group": "P312", "cell": {"a": 6.828, "c": 7.808}, "sites": [["K", "1a", 0, 0, 0], ["Co", "1c", "1/3", "2/3", 0], ["Au", "3k", 0.8292, 0.1708, 0.5], ["C", "6l", 0.3463, 0.0167, 0.7149], ["N", "6l", 0.0853, 0.4237, 0.8341]]}}, "values": {"formation_energy_eV_per_atom": 0.142, "energy_above_hull_meV_per_atom": 235, "cohesive_energy_eV_per_atom": 5.17, "band_gap_eV": 1.39, "gap_is_direct": false, "least_direct_gap_eV": 1.54, "density_g_per_cm3": 4.5, "volume_Å3_per_atom": 18.34, "magnetic_order": "ferromagnetic", "kind_of_order_is_decided_in_this_method": false, "net_moment_μB_per_formula_unit": 3.0, "formation_energy_with_spin_orbit_eV_per_atom": 0.144, "band_gap_with_spin_orbit_eV": 1.31, "dimensions_of_bonding": 3, "is_polar": false, "nearest_neighbours_Å": {"C–N": 1.16, "Au–C": 1.98, "Co–N": 2.1, "K–N": 2.91}, "neighbours": {"K": "6 N at 2.91 Å and 6 C at 3.17 Å", "Co": "6 N at 2.10 Å [CoN₆ octahedron]", "Au": "2 C at 1.98 Å (179° apart)", "C": "1 N at 1.16 Å, 1 Au at 1.98 Å (N–C–Au 178°) and 1 K at 3.17 Å", "N": "1 C at 1.16 Å, 1 Co at 2.10 Å (C–N–Co 161°) and 1 K at 2.91 Å"}, "shortest_distances_of_other_pairs_Å": {"Au–Au": 3.32, "K–Co": 3.94}, "lowest_mixture_of_other_formulas": [{"formula": "KC2N3", "space_group": "P2_1/c", "share_of_atoms": 0.353, "formation_energy_eV_per_atom": -0.256, "structure_is_from": "the Materials Project"}, {"formula": "C", "share_of_atoms": 0.235}, {"formula": "N2", "space_group": "Pa-3", "share_of_atoms": 0.176, "formation_energy_eV_per_atom": -0.016, "structure_is_from": "the Materials Project"}, {"formula": "Au", "share_of_atoms": 0.176}, {"formula": "Co", "share_of_atoms": 0.059}], "energy_above_that_mixture_meV_per_atom": 235}, "measured": ["Measured at an unlisted temperature: a = 6.828 Å and c = 7.808 Å (Abrahams et al., Journal of Chemical Physics 73, 4585, 1980; COD 1529520). The relaxed volume is 1.1% smaller. In the measured cell, the relaxed fractional coordinates put every atom within 0.05 Å of its measured place.", "Measured: density 4.48 g/cm³ (trigonal, single crystal, measured density).", "Measured: volume 18.54 Å³/atom (diffraction)."], "notes_on_the_results": {"notes": ["DFT reaches this structure both by itself and after a learned potential has taken the relaxation's first steps. No distortion of lower symmetry was looked for, except any that an order of spins or orbitals brings, so the crystal may be unstable against one.", "Another state ties with parallel spins, which are shown by convention.", "The lowest orders that were compared lie within 1 meV per magnetic atom of each other, so in this method the crystal would order only below about 10 K, if at all, unless other pairs of spins couple more strongly.", "The formation energy is relative to bcc K, ferromagnetic fcc Co (lower in r²SCAN than its usual form), fcc Au, graphite and N₂ molecules.", "The magnetic order is undecided, since the lowest states are too close to rank with confidence.", "The band gap is indirect, from Γ to a point near k = (0.67, −0.33, 0.11). Both edges of the gap belong to the minority spin. The least direct gap within one spin lies at M. Here k is in the reciprocal axes of the conventional cell.", "Without a U, the gap in r²SCAN of a compound with moments on an open d shell can be several times too narrow."]}, "run_times": {"relaxation_and_ground_state": ["r²SCAN single point, 3 runs (17 atoms, spin-polarised): from 43 s (81 k-points, light settings) to 60 s (4×4×4 k-mesh) on 4 vCPUs (AMD EPYC), summing to 2.7 min.", "r²SCAN single point, 2 runs (17 atoms, spin-polarised): 29 s (192 k-points, light settings) and 63 s (448 k-points) on 16 vCPUs.", "r²SCAN relaxation, 2 runs (17 atoms, 150 k-points, spin-polarised): 59 s (2 steps) and 4.0 min (12 steps) on 16 vCPUs (AMD EPYC).", "r²SCAN single point, 5 runs (17 atoms): from 9 s (48 k-points, light settings) to 25 s (48 k-points, spin-polarised) on 4 vCPUs (AMD EPYC), summing to 78 s.", "r²SCAN single point, 26 runs (spin-polarised): from 14 s (17 atoms, 150 k-points, light settings) to 87 s (34 atoms, 90 k-points) on 16 vCPUs (AMD EPYC), summing to 15 min.", "r²SCAN relaxation, 5 runs (spin-polarised): from 11 s (17 atoms, 48 k-points, 3 steps) to 56 s (17 atoms, 60 k-points, 11 steps) on 16 vCPUs (AMD EPYC), summing to 2.5 min.", "r²SCAN single point with band energies, 2 runs (17 atoms, 150 k-points, spin-polarised): 15 s (bands at 15 k-points) and 20 s (bands at 34 k-points) on 16 vCPUs (AMD EPYC).", "r²SCAN single point with band energies (17 atoms, 3×3×3 k-mesh, bands at 11 k-points, spin-polarised): 24 s on 4 vCPUs (AMD EPYC).", "r²SCAN+SOC single point with band energies (17 atoms, 3×3×3 k-mesh, bands at 11 k-points): 19 s on 16 vCPUs (AMD EPYC).", "Together these used 7.0 vCPU-hours."]}}